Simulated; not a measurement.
{"formula": "BeSiP2", "space_group": "I-42d", "property": "point defect", "of": {"defect": "Al on Be's site"}, "method": {"name": "r²SCAN supercell at one k-point, searched from several starting structures in PBEsol, corrected for its size, and set against HSE06's band edges", "program": "VASP 6.6.1, with our DFT code for the band edges and the permittivity, and pydefect 0.10.1 for the correction"}, "notes": ["Charges from +1 to −1 were calculated, in a supercell of 48 atoms whose images lie 9.6 Å apart. There, at one mean-value k-point, away from Γ, VASP relaxed seven defect structures with PBEsol, and then, with r²SCAN, the best at each charge that the defect held. A relaxation stops, often at its first step in the second functional, once it is predicted to gain under 4 meV more in the first or 8 meV in the second, and that gain is counted. One that runs out of steps may have up to 50 meV left. The size correction (after Kumagai and Oba) uses a static permittivity of 9.7 to 10.1 by axis.", "Only the nearest neighbours are listed, so longer bonds may be left out.", "The remaining notes are on the crystal's structure and ground state.", "The gap in r²SCAN is typically 20 to 30% too narrow, by our tests."], "caution": "Some of these results are doubtful; see the notes after them.", "values": {"host_band_gap_eV": 1.87, "stable_charges": [1, 0], "transition_levels": [{"charges": "+1/0", "above_valence_band_eV": 1.82, "below_conduction_band_eV": 0.05, "kind": "shallow donor"}], "formation_energy_with_fermi_level_at_valence_band_top_eV": {"+1": -0.87, "0": 0.95}, "formation_energy_with_fermi_level_in_mid_gap_eV": 0.07, "growth_for_these_energies": {"favours_the_defect": "most", "chemical_potentials_from_elements_at_0_K_eV": {"Al": -1.38, "Be": -1.34}, "in_equilibrium_with": ["solid AlP from the Materials Project", "solid SiP from the Materials Project"]}}, "structure": {"cell": {"a": 5.117, "c": 10.201}, "sites": [["Be", "4a", 0, 0, 0], ["Si", "4b", 0, 0, 0.5], ["P", "8d", 0.2367, 0.25, 0.125]], "relaxed_in": "r²SCAN", "starting_structure": "a calculated one from the Alexandria database"}, "ground_state": {"method": "r²SCAN", "program": "our DFT code", "energy_above_hull_meV_per_atom": 0, "magnetic_order": "none"}, "notes_on_the_results": {"notes": ["Aligned by the mean electrostatic potential, HSE06's valence-band top lies 0.33 eV below r²SCAN's, and its conduction-band bottom 0.07 eV above r²SCAN's, whose gap is 1.47 eV with the supercell's settings. Unless it is said below, a deep level stays put while those edges move, so its depth changes by that edge's shift.", "The level (+1/0) is shallow: no deeper state of its electron was found by a search that began in PBEsol, and a hydrogen-like model with a calculated band mass of 0.33 free-electron masses binds it by roughly 0.047 eV.", "At a charge of +1, it has 4 P at 2.32 Å, where Be had 4 P at 2.17 Å.", "At a charge of −1 the extra electrons spread widely from each of the search's usual starting structures that settled in PBEsol, whose conduction band lies too low. So two distorted starting structures were relaxed again at a k-point where that band lies 0.09 eV higher. None gave a settled structure with those electrons localised in the gap. A DX centre isn't ruled out.", "With the Fermi level less than 0.87 eV above the valence-band top its energy is below zero, so it would form until it had pushed the Fermi level back."], "on_the_method": {"known_error": "Twenty donors' levels were 0.15 eV from measured ones on average, but the seven deeper than 0.1 eV were 0.4 off and the worst 1.4; formation energies were 0.5 eV off for Schottky and Frenkel pairs, nearly all in halides, and a like calculation of neutral oxygen vacancies was 0.8 eV off."}}, "run_times": {"this_property": ["Our DFT code, r²SCAN single point (8 atoms, 75 k-points): 4 s on 4 vCPUs (Intel Xeon 6975P-C).", "Our DFT code, HSE06 single point with band energies (8 atoms, 147 k-points, bands at 2 k-points): 4.2 min on 16 vCPUs (Intel Xeon).", "Our DFT code, r²SCAN single point with band energies (8 atoms, 147 k-points, bands at 4 k-points): 6 s on 4 vCPUs (Intel Xeon).", "Our DFT code, r²SCAN DFPT Γ-point phonons, permittivity and Born charges with their ground state (8 atoms, 200 k-points, 600-point k-mesh for the density and further k-points of its own for the field's response): 17 s on 16 vCPUs (AMD EPYC).", "pydefect, finite-size charge corrections, 6 runs: 2 to 3 s each on 4 vCPUs (AMD EPYC), summing to 16 s.", "Its runs, timed or not, include those on the perfect crystal, and any on an element, but not those behind its hull of competing phases."]}}